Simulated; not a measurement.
{"formula": "MgZnS2", "space_group": "Pmc2_1", "property": "phonon spectrum", "method": {"name": "harmonic phonons by finite displacements in r²SCAN", "program": "The DFT code for the forces and phonopy 4.13 for the interpolation, with our own scripts for the force constants and sums", "known_error": "In our tests of r²SCAN on insulators without moments, the highest optical frequency at Γ, without any longitudinal shift, was typically 1.3% from the measured one (91 crystals) and the entropy at 298 K 1.2% (62), with nine in ten within about 6 and 4%, but one soft polar mode was 30% too low."}, "notes": ["The force constants are from frozen waves at 10 distinct wavevectors, on a superlattice that is at least 13 Å across.", "The LO–TO splitting is from Born charges and ε∞ found by perturbation theory with r²SCAN.", "The optical frequencies at Γ are without the shift of the longitudinal modes.", "The sums over the modes are given whether or not the crystal survives to each temperature, and leave out anharmonicity and thermal expansion.", "An instability between the calculated wavevectors could be missed, as could a weak one to a uniform strain.", "The Debye temperature is that of a Debye spectrum with the same mean frequency, and can lie far from the usual one, which rests on the sound waves.", "The dispersion's lines are in the reciprocal axes of the conventional cell, and run from Γ up to the wave that doubles the primitive cell. A point with * is interpolated, which is least sure for the lowest branches, and can make a real mode imaginary. At ζ = 0 the longitudinal modes have their shift for that direction.", "Wavevectors q are in the reciprocal axes of the conventional cell.", "The remaining notes are on the crystal's structure and ground state.", "The gap in r²SCAN is typically 20 to 30% too narrow, by our tests."], "structure": {"cell": {"a": 3.906, "b": 6.795, "c": 6.368}, "sites": [["Mg", "2a", 0, 0.1708, 0], ["Zn", "2b", 0.5, 0.336, 0.5], ["S", "2a", 0, 0.1737, 0.3853], ["S", "2b", 0.5, 0.3434, 0.8679]], "relaxed_in": "r²SCAN", "starting_structure": "a calculated one from the Alexandria database"}, "values": {"has_imaginary_modes": false, "highest_frequency_cm-1": 413, "optical_frequencies_at_gamma_cm-1": [68, 78, 89, 108, 110, 138, 208, 230, 236, 260, 266, 288, 291, 298, 316, 338, 346, 346, 349, 354, 356], "highest_longitudinal_frequency_at_gamma_cm-1": 413, "frequencies_at_zone_boundary_cm-1": {"q = (0, 1/2, 0)": [48, 60, 65, 76, 97, 108, 115, 118, 152, 168, 224, 230, 260, 265, 283, 298, 308, 311, 335, 341, 353, 355, 370, 412], "q = (0, 0, 1/2)": [57, 57, 61, 61, 91, 91, 102, 102, 160, 160, 239, 239, 262, 262, 298, 298, 312, 312, 341, 341, 354, 354, 386, 386], "q = (0, 1/2, 1/2)": [71, 71, 85, 85, 102, 102, 115, 115, 167, 167, 213, 213, 261, 261, 296, 296, 305, 305, 351, 351, 353, 353, 392, 392], "q = (1/2, 1/2, 0)": [73, 80, 94, 99, 113, 121, 130, 151, 198, 227, 230, 244, 284, 288, 291, 295, 296, 310, 337, 337, 352, 357, 360, 364], "q = (1/2, 1/2, 1/2)": [85, 85, 95, 95, 98, 98, 109, 109, 226, 226, 249, 249, 286, 286, 304, 304, 306, 306, 343, 343, 349, 349, 359, 359], "q = (1/2, 0, 1/2)": [85, 85, 92, 92, 115, 115, 142, 142, 215, 215, 244, 244, 286, 286, 290, 290, 307, 307, 338, 338, 357, 357, 361, 361], "q = (1/2, 0, 0)": [91, 94, 116, 122, 124, 127, 141, 150, 188, 214, 224, 249, 272, 280, 290, 291, 299, 311, 333, 335, 350, 362, 365, 370]}, "dispersion_cm-1": {"(ζ, 0, 0)": {"ζ = 0": [0, 0, 0, 68, 78, 89, 109, 110, 138, 208, 230, 236, 260, 288, 291, 297, 298, 316, 338, 346, 346, 349, 354, 406], "ζ = 1/8*": [28, 31, 59, 84, 84, 109, 115, 124, 139, 206, 227, 230, 270, 286, 287, 294, 308, 313, 337, 344, 345, 347, 358, 404], "ζ = 1/4*": [56, 62, 97, 106, 106, 117, 135, 146, 155, 207, 222, 225, 280, 284, 287, 293, 306, 314, 338, 339, 343, 344, 365, 397], "ζ = 3/8*": [80, 86, 110, 116, 125, 127, 136, 152, 178, 218, 219, 235, 279, 280, 291, 292, 301, 313, 335, 336, 346, 352, 365, 384], "ζ = 1/2": [91, 94, 116, 122, 124, 127, 141, 150, 188, 214, 224, 249, 272, 280, 290, 291, 299, 311, 333, 335, 350, 362, 365, 370]}, "(0, ζ, 0)": {"ζ = 0": [0, 0, 0, 68, 78, 89, 108, 110, 138, 210, 230, 237, 260, 266, 291, 298, 303, 317, 338, 346, 347, 354, 356, 413], "ζ = 1/8*": [16, 17, 37, 68, 85, 90, 106, 108, 140, 205, 230, 237, 260, 266, 293, 296, 303, 315, 338, 344, 352, 354, 356, 413], "ζ = 1/4*": [31, 34, 68, 71, 92, 96, 102, 108, 145, 192, 227, 236, 260, 266, 290, 295, 305, 313, 337, 343, 353, 355, 361, 412], "ζ = 3/8*": [43, 50, 66, 85, 95, 100, 108, 114, 149, 177, 225, 233, 260, 265, 284, 298, 307, 312, 336, 341, 353, 355, 368, 412], "ζ = 1/2": [48, 60, 65, 76, 97, 108, 115, 118, 152, 168, 224, 230, 260, 265, 283, 298, 308, 311, 335, 341, 353, 355, 370, 412]}, "(0, 0, ζ)": {"ζ = 0": [0, 0, 0, 68, 78, 89, 108, 110, 139, 208, 232, 236, 260, 266, 288, 293, 316, 325, 338, 346, 349, 354, 356, 402], "ζ = 1/8*": [17, 18, 42, 68, 77, 90, 106, 108, 135, 209, 234, 234, 260, 266, 289, 293, 315, 324, 338, 344, 354, 355, 356, 401], "ζ = 1/4*": [33, 35, 68, 74, 79, 93, 97, 107, 127, 202, 232, 237, 260, 265, 292, 294, 312, 321, 339, 343, 354, 355, 366, 398], "ζ = 3/8*": [47, 50, 64, 70, 91, 95, 97, 105, 134, 184, 236, 239, 261, 264, 296, 296, 310, 316, 340, 342, 354, 355, 376, 393], "ζ = 1/2": [57, 57, 61, 61, 91, 91, 102, 102, 160, 160, 239, 239, 262, 262, 298, 298, 312, 312, 341, 341, 354, 354, 386, 386]}}, "density_of_states": {"bin_width_cm-1": 25, "percent_of_modes": [0, 1, 4, 12, 10, 6, 2, 3, 5, 6, 4, 12, 9, 10, 12, 3, 1]}, "mean_frequency_cm-1": 230, "mean_frequency_by_element_cm-1": {"Mg": 264, "Zn": 145, "S": 255}, "debye_temperature_of_the_mean_frequency_K": 441, "widest_gap_cm-1": 9, "branch_groups": [{"branches": 12, "range_cm-1": [0, 251], "kinetic_energy_percent": {"Zn": 43, "S": 35, "Mg": 22}}, {"branches": 6, "range_cm-1": [260, 325], "kinetic_energy_percent": {"S": 83, "Zn": 13}}, {"branches": 6, "range_cm-1": [332, 413], "kinetic_energy_percent": {"Mg": 52, "S": 47}}], "zero_point_energy_meV_per_atom": 42.8, "vibrational_free_energy_meV_per_atom": {"50 K": 42, "100 K": 40, "200 K": 25, "298 K": 2, "600 K": -112, "1000 K": -322}, "vibrational_entropy_J_per_K_mol_atoms": {"50 K": 2.4, "100 K": 8.1, "200 K": 19.0, "298 K": 27.4, "600 K": 43.8, "1000 K": 56.3}, "isochoric_heat_capacity_J_per_K_mol_atoms": {"50 K": 5.0, "100 K": 11.8, "200 K": 19.5, "298 K": 22.2, "600 K": 24.2, "1000 K": 24.7}, "isochoric_specific_heat_at_298_K_J_per_g_K": 0.576, "mean_on_site_force_constant_N_per_m": {"Mg": 117, "Zn": 105, "S": 140}, "rms_displacement_along_one_axis_at_298_K_Å": {"Mg": 0.109, "Zn": 0.108, "S": 0.098}, "rms_displacement_along_one_axis_at_0_K_Å": {"Mg": 0.059, "Zn": 0.048, "S": 0.052}, "rms_displacement_by_axis_at_298_K_Å": {"Mg": {"a": 0.107, "b": 0.107, "c": 0.112}, "Zn": {"a": 0.109, "b": 0.107, "c": 0.109}, "S": {"a": 0.099, "b": 0.097, "c": 0.099}}}, "ground_state": {"method": "r²SCAN", "program": "dft", "energy_above_hull_meV_per_atom": 26, "magnetic_order": "none"}, "notes_on_the_results": {"notes": ["The zone's boundary is listed only where a wave doubles the cell. The softest mode there has 59% of its kinetic energy on Zn and 34% on S, and moves the atoms mostly along a. Zn moves furthest."]}, "run_times": {"this_property": ["r²SCAN single point, 17 runs (8 atoms, 128 k-points): 20 to 27 s each on 4 vCPUs (AMD EPYC), summing to 7.2 min.", "r²SCAN single point, 72 runs: from 9 s (16 atoms, 64 k-points) to 28 s (32 atoms, 32 k-points) on 16 vCPUs (AMD EPYC), summing to 19 min.", "r²SCAN DFPT permittivity and Born charges with their ground state (8 atoms, 54 k-points, further k-points of its own for the field's response): 43 s on 4 vCPUs (AMD EPYC).", "phonopy, phonon spectrum and thermal properties from given force constants (8 atoms): 2 s on 4 vCPUs (Intel Xeon).", "phonopy, phonon density of states from given force constants (8 atoms): 2 s on 4 vCPUs (Intel Xeon).", "phonopy, phonon dispersion from given force constants (8 atoms): 2 s on 4 vCPUs (Intel Xeon).", "Together these used 5.6 vCPU-hours."]}}